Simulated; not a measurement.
{"property": "capture of carriers at a defect's level", "host": "zinc-blende GaP", "formula": "GaP", "space_group": "F-43m", "defect": "Zr on a site of Ga", "symbol": "Zr_Ga", "level": "(0/-1)", "series": ["Capture at the levels of Zr_Ga in zinc-blende GaP", "Capture at the (0/-1) level of Zr_Ga in zinc-blende GaP, alone and with a neighbouring defect", "Capture at the (0/-1) level of defects on a site of Ga in zinc-blende GaP", "Capture at the (0/-1) level of Zr on a cation's site, in several hosts"], "method": "Every value is calculated by DFT, and not measured, in our plane-wave PAW DFT code. Each is under its method's name: the screened hybrid HSE06; DD-r²SCAN, which is r²SCAN with a share of 1/ε∞ = 0.107 of unscreened exact exchange; the middle-range hybrid HISS; or plain r²SCAN, whose gap is too narrow. The cell has 216 sites, on r²SCAN's lattice, with one mean-value k-point and smooth cutoffs centred on 300 eV (HSE06 and HISS) and 360 eV (DD-r²SCAN and r²SCAN). Each charge's start came from a search of many sites, shapes and spins in r²SCAN and HSE06. HSE06 relaxed those starts. To find two states that a downhill path joins, one charge's structure is then given the other charge and relaxed. Each method relaxed both states at those spins, and followed each along the line through the minima, with closed shells kept unpolarised. Lower electronic states were searched for at both minima's structures, and not at the other points. The points take a looser SCF tolerance than the default, which moved a test's energy by under 0.2 meV. Where the carrier leaves its orbital on the defect, the difference of the two curves is extended as a straight line. Levels have Kumagai and Oba's correction (Phys. Rev. B 89, 195205), and count from that method's own band edges. The ions beyond the cell are added, as a second vibration that a point charge displaces, to the relaxation energies, Huang–Rhys factors, light, barriers and cross-sections. Cross-sections follow Alkauskas, Yan and Van de Walle (Phys. Rev. B 90, 075202), on each method's anharmonic curves. All take HSE06's electron–phonon coupling with the bands within 26 meV of the edge, uncorrected for the cell's charge, and a point charge's Sommerfeld factor at HSE06's harmonic mean mass. That analysis is by our own code. There is no spin–orbit coupling, dispersion term, vibrational entropy or narrowing of the gap by vibrations.", "lab_check": {"result": "This kind missed most of the marks that were set before it was compared with measurements. Only its levels passed. The figures are HSE06's, mostly for Si, Ge and GaN, and no gate oxide or silicon nitride was checked.", "levels": "Passed in HSE06 and DD-r²SCAN, and missed in the other two. 55 of 57 were found, and missed by 0.13 eV on average (10% of the gap), and by up to 0.67. DD-r²SCAN's missed by 0.13, HISS's by 0.18 and r²SCAN's by 0.28. Differences within a host missed by 0.14 eV, which is 90% of their mean size, though those over 0.2 eV had the right sign in 93% of pairs. The only three in oxides (Ga₂O₃ and ZnO) were all about 0.4 eV too shallow (34 to 71% of their depth). HSE06's gaps of GaN and AlN are 8% too narrow, and the other hybrids' 5 to 16% too wide. Oxides' gaps may be further off.", "relaxation_energies": "Missed. 20 were too large by 0.17 eV on average (53% of the measured mean), as an offset and not a factor, and the other hybrids' were larger still. In GaN about 0.07 eV of that comes from how the measured ones are defined. Changes within a host were good to 28%, and those over 0.1 eV had the right sign in 96% of pairs. Ten phonon energies were 37% too low, largely as they leave out the ions beyond the cell.", "light": "Missed. All 16 energies were too low, by 0.45 eV on average (17%; DD-r²SCAN's missed by 12% and HISS's by 11%) and by up to 1.3 in ZnO, though changes over 0.2 eV within a host all had the right sign. Ten widths in GaN were within 11% on average, but their order was unreliable.", "cross_sections": "Missed badly. 30 of 44 got a value. The 16 that release under three times their relaxation energy were off by a median factor of 10, and by up to 10⁵. The other 14 were off by a median factor of about 6,000, and by up to 10¹⁰ or more, nearly all too low, as were all 7 at attractive centres.", "barriers": "Missed. The cross-sections' own had a value for only 11, which missed by 0.02 eV on average, or as much as their size. Of the 16 classical barriers on the curves, 8 were under 0.1 eV, and the rest were 0.12 to 2.3 eV. So a high barrier or a small cross-section here doesn't show that the real capture is slow."}, "known_error": "A random sample, of 69 levels of 25 defects, was repeated in HSE06 in a cell about twice as large, at one k-point. In gaps over 2 eV the levels moved by 0.3% of the gap on average, the relaxation energies by 1.5% of their mean and the barriers by 5% of theirs. In narrower gaps those were 1.3%, 7% and 27%, the last mostly in a few cases. Cross-sections typically moved under twofold, but at worst by over 10⁵ (in Ge). By the later, fuller set of those repeats, about one in nine distances between the minima, and one in seven Huang–Rhys factors, moved by 10% or more. Searching 26 crossings in all coordinates changed their barriers by about 20% of their mean, and lowered 5 by over 0.1 eV. In a small cell, VASP's HSE06 repeated 172 sums of the two relaxation energies to 0.3% of their mean in the wider gaps, and to 0.5% in the narrower. In one more it ended in another electronic state, and was 55% higher. A barrier that rests on an extended curve is rough. Searching 47 defects again, with three times the random moves, found a state that was over 0.1 eV lower at 5 of their 154 stable charges (3%), all in oxides.", "definitions": "Q is the mass-weighted distance along the straight line from the higher charge's minimum (x = 0) to the lower's (x = 1). A charge's relaxation energy is its energy at the other's structure above its own minimum. Its phonon energy is from the cell's curvature along Q about that minimum, and its Huang–Rhys factor counts the phonons in its relaxation. A barrier on the curves is the least classical energy at which the two states meet, with the carrier at its band's edge. Tunnelling or a crossing off the line can make a real activation energy far lower, and a repulsive centre's field adds to it. Marcus's is (released − λ)²/4λ, for the mean relaxation energy λ, where the two are within twofold. A capture is inverted if it releases more than the final charge's relaxation energy. Light's energies are vertical ones, between the level and that band's edge. They're given where they lie in the gap and both charges keep the carrier on the defect, and don't show that it glows. A width is at half height, for a Gaussian. It takes one vibration along the line for all those in the cell, and so is narrower than they would give wherever soft and stiff ones both take part. A cross-section is for direct capture by many phonons alone, into one final structure, and is the coefficient over √(3kT/m), with the density-of-states mass. It leaves out capture through excited or hydrogen-like states, other vibrations, Auger capture and light, so a real one can be far larger. The carrier is taken to be in its band, though many oxides trap holes by themselves. A host's atom between the sites, with an empty site beside it, has sometimes just swung aside by about 1 Å, with its bonds whole. A small v is a vacancy.", "notes_with_values_in_HSE06_unless_they_name_another_method": ["Some of these results are doubtful; see the notes after them."], "band_gap_eV": {"HSE06": 2.26, "DD-r²SCAN": 2.35, "HISS": 2.54, "r²SCAN": 1.85}, "level_above_valence_band_eV": {"HSE06": 1.97, "DD-r²SCAN": 1.95, "HISS": 2.25, "r²SCAN": 1.62}, "distance_between_the_minima_u½Å": {"HSE06": 1.02, "DD-r²SCAN": 1.01, "HISS": 1.0, "r²SCAN": 0.98}, "longest_move_of_an_atom_Å": {"HSE06": 0.03, "DD-r²SCAN": 0.03, "HISS": 0.03, "r²SCAN": 0.03}, "part_of_each_relaxation_energy_from_ions_beyond_the_cell_eV": 0.02, "states": [{"charge": 0, "net_spin_μB": 1, "structure_in_HSE06": "One Zr lies on a 4-fold site of Ga, with 4 P at 2.52 Å.", "relaxation_energy_eV": {"HSE06": 0.07, "DD-r²SCAN": 0.07, "HISS": 0.08, "r²SCAN": 0.07}, "phonon_energy_meV": {"HSE06": 20, "DD-r²SCAN": 20, "HISS": 22, "r²SCAN": 19}, "Huang_Rhys_factor": {"HSE06": 3.0, "DD-r²SCAN": 3.0, "HISS": 3.1, "r²SCAN": 2.7}}, {"charge": -1, "net_spin_μB": 2, "structure_in_HSE06": "One Zr lies on a 4-fold site of Ga, with 4 P at 2.51 to 2.52 Å.", "relaxation_energy_eV": {"HSE06": 0.07, "DD-r²SCAN": 0.07, "HISS": 0.08, "r²SCAN": 0.07}, "phonon_energy_meV": {"HSE06": 20, "DD-r²SCAN": 21, "HISS": 22, "r²SCAN": 19}, "Huang_Rhys_factor": {"HSE06": 2.9, "DD-r²SCAN": 2.9, "HISS": 3.0, "r²SCAN": 2.7}}], "electron_capture": {"reaction": "Zr_Ga(0) + e⁻ → Zr_Ga(-1)", "centre": "neutral", "energy_released_eV": {"HSE06": 0.28, "DD-r²SCAN": 0.4, "HISS": 0.29, "r²SCAN": 0.23}, "Marcus's_barrier_eV": {"HSE06": 0.15, "DD-r²SCAN": 0.36, "HISS": 0.13, "r²SCAN": 0.1}, "emitted_light_eV": {"HSE06": 0.21, "DD-r²SCAN": 0.33, "HISS": 0.21, "r²SCAN": 0.16}, "its_width_at_0_K_eV": {"HSE06": 0.11, "DD-r²SCAN": 0.11, "HISS": 0.12, "r²SCAN": 0.1}, "absorbed_light_that_frees_the_carrier_eV": {"HSE06": 0.36, "DD-r²SCAN": 0.47, "HISS": 0.37, "r²SCAN": 0.3}, "doubts_on_the_cross_section": "In HSE06 the capture releases over three times its relaxation energy, where one vibration gives far too little, and other routes usually take over.", "direct_multiphonon_cross_section_at_300_K_cm²": {"HSE06": 6.8e-17, "DD-r²SCAN": 1.2e-18, "HISS": 8.3e-17, "r²SCAN": 1.9e-16}, "its_range_among_the_hybrids_in_decades": 1.8, "in_HSE06": {"coupling_eV_per_u½Å": 0.0088, "coupling_taken_at": "Zr_Ga(-1)", "Sommerfeld_factor_at_300_K": 1.0, "coefficient_at_300_K_cm³_per_s": 1.3e-09, "cross_section_cm²": {"150 K": 2.8e-17, "450 K": 1.4e-16}, "its_activation_energy_near_300_K_eV": 0.04}}, "hole_capture": {"reaction": "Zr_Ga(-1) + h⁺ → Zr_Ga(0)", "centre": "attractive", "energy_released_eV": {"HSE06": 1.97, "DD-r²SCAN": 1.95, "HISS": 2.25, "r²SCAN": 1.62}, "barrier_rests_on_an_extended_curve_in": "HSE06, DD-r²SCAN, HISS and r²SCAN", "barrier_on_the_curves_eV": {"HSE06": "over 2.5", "DD-r²SCAN": "over 2.5", "HISS": "over 2.5", "r²SCAN": "over 2.5"}, "Marcus's_barrier_eV": {"HSE06": "over 2.5", "DD-r²SCAN": "over 2.5", "HISS": "over 2.5", "r²SCAN": "over 2.5"}, "emitted_light_eV": {"HSE06": 1.9, "DD-r²SCAN": 1.88, "HISS": 2.17, "r²SCAN": 1.55}, "its_width_at_0_K_eV": {"HSE06": 0.11, "DD-r²SCAN": 0.11, "HISS": 0.12, "r²SCAN": 0.11}, "absorbed_light_that_frees_the_carrier_eV": {"HSE06": 2.05, "DD-r²SCAN": 2.03, "HISS": 2.33, "r²SCAN": 1.68}, "doubts_on_the_cross_section": "In HSE06 the capture releases over three times its relaxation energy, where one vibration gives far too little, and other routes usually take over. An attractive centre often captures much faster through its hydrogen-like states.", "direct_multiphonon_cross_section_at_300_K_cm²": {"HSE06": "under 1e-24", "DD-r²SCAN": "under 1e-24", "HISS": "under 1e-24", "r²SCAN": "under 1e-24"}, "in_HSE06": {"coupling_eV_per_u½Å": 0.0012, "coupling_taken_at": "Zr_Ga(0)", "Sommerfeld_factor_at_300_K": 6.8}}, "agreement_between_methods": {"the_level_lies": {"in the gap's upper half": "HSE06, DD-r²SCAN, HISS and r²SCAN"}, "the_lower_barrier_on_the_curves_is": {"the electron's": "HSE06, DD-r²SCAN, HISS and r²SCAN"}, "the_electron's_capture_is": {"inverted": "HSE06, DD-r²SCAN, HISS and r²SCAN"}, "the_hole's_capture_is": {"inverted": "HSE06, DD-r²SCAN, HISS and r²SCAN"}, "range_of_λ_among_the_hybrids_as_percent_of_its_mean": 8}, "atoms_in_HSE06": {"orbital_that_takes_the_carrier": "By Löwdin's projections at x = 0.5 and one k-point, which can make like atoms differ, it has 67% on Zr1 (mostly d), and 4% on the half of the atoms that is furthest from the defect.", "bonds_and_near_distances_that_change_most_Å_from_0_to_-1": ["Ga1–P3 2.361 → 2.333", "Ga2–P4 2.360 → 2.334", "Ga3–P2 2.359 → 2.334", "Ga4–P1 2.359 → 2.334", "Ga6–P1 2.350 → 2.333", "Ga7–P2 2.350 → 2.334"], "columns": "atom | place at x = 0, in Å from the defect's middle | move to x = 1, in Å | moments at x = 0 and 1, in μB | Bader charges likewise", "nearest_atoms": ["Zr1 | 0.00 0.00 0.00 | -0.01 0.02 -0.01 | 0.63 1.07 | 1.70 1.50", "P1 | -1.45 -1.46 1.45 | 0.00 0.02 0.00 | 0.03 0.07 | -1.14 -1.13", "P2 | 1.45 -1.46 -1.45 | 0.00 0.02 0.00 | 0.03 0.07 | -1.14 -1.13", "P3 | 1.44 1.48 1.45 | 0.01 -0.02 0.01 | 0.03 0.07 | -1.14 -1.13", "P4 | -1.45 1.48 -1.45 | -0.02 -0.01 -0.02 | 0.03 0.07 | -1.15 -1.14", "Ga1 | 2.75 0.00 2.75 | 0.01 0.02 0.01 | 0.00 0.02 | 0.97 0.95", "Ga2 | -2.75 0.00 -2.75 | -0.01 0.02 -0.01 | 0.00 0.02 | 0.97 0.95", "Ga3 | 2.75 0.01 -2.75 | 0.00 -0.03 0.00 | 0.00 0.03 | 0.97 0.95", "Ga4 | -2.75 0.01 2.75 | 0.00 -0.03 0.00 | 0.00 0.03 | 0.97 0.95", "Ga5 | -2.76 -2.77 0.00 | 0.01 0.02 0.02 | 0.01 0.03 | 0.96 0.95", "Ga6 | 0.00 -2.77 2.77 | -0.01 0.02 -0.01 | 0.01 0.02 | 0.96 0.95", "Ga7 | 2.77 -2.77 0.00 | -0.01 0.02 -0.01 | 0.01 0.02 | 0.96 0.95", "Ga8 | 2.76 2.78 0.00 | -0.01 -0.02 0.02 | 0.01 0.03 | 0.96 0.95", "Ga9 | 0.00 2.78 2.76 | 0.02 -0.02 -0.01 | 0.01 0.03 | 0.96 0.95"]}, "curves_in_HSE06": {"columns": "x | Q in u½Å | the cell's energy in eV above its own minimum, of Zr_Ga(0) | of Zr_Ga(-1). Brackets mark a point that the curve leaves out, as one charge's electrons are changing their state there or before it, and a dash one that wasn't obtained.", "points": ["-7.52 | -7.66 | 2.588 | –", "-5.44 | -5.54 | 1.390 | (1.866)", "-3.51 | -3.58 | 0.592 | 0.972", "-1.67 | -1.70 | 0.137 | 0.349", "0.00 | 0.00 | 0.000 | 0.050", "0.25 | 0.25 | 0.003 | 0.028", "0.50 | 0.51 | 0.013 | 0.012", "0.75 | 0.76 | 0.028 | 0.003", "1.00 | 1.02 | 0.050 | 0.000", "2.66 | 2.71 | 0.363 | 0.143", "4.39 | 4.47 | (0.923) | 0.607", "6.11 | 6.23 | – | 1.407", "7.90 | 8.05 | – | 2.606"]}, "host_crystal": {"primitive_cell_Å": ["2.7260 -2.7260 0.0000", "-2.7260 0.0000 -2.7260", "2.7260 2.7260 0.0000"], "supercell_matrix": [[-3, -6, -3], [-3, 0, 3], [-3, 0, -3]], "nearest_image_Å": 16.4, "means_over_directions_in_r²SCAN": {"optical_permittivity": 9.38, "static_permittivity": 11.4, "mean_longitudinal_optical_phonon_meV": 49}, "masses_of_one_band_and_valley_in_HSE06": {"electron": {"density_of_states": 0.38, "harmonic_mean": 0.3}, "hole": {"density_of_states": 0.66, "harmonic_mean": 0.23}}}, "notes_on_the_results": {"notes_with_values_in_HSE06_unless_they_name_another_method": ["In this host bonds that should be equal can come out slightly unequal. "]}, "run_times": ["HSE06 relaxation and search for lower electronic states in our DFT code, 3 runs (216 atoms): 37 to 99 s each on one H100.", "HSE06 in our DFT code: both charges' relaxations, the points of both curves, and the searches for lower electronic states (216 atoms): 466 s on one H100.", "HSE06 relaxation of the perfect supercell, and band edges in the primitive cell, in our DFT code (216 atoms): 12 s on one H100.", "HSE06 electron–phonon couplings with the band edges in our DFT code (216 atoms): 371 s on one H100.", "DD-r²SCAN in our DFT code: both charges' relaxations, the points of both curves, and the searches for lower electronic states (216 atoms): 530 s on one H100.", "DD-r²SCAN relaxation of the perfect supercell, and band edges in the primitive cell, in our DFT code (216 atoms): 23 s on one H200.", "HISS in our DFT code: both charges' relaxations, the points of both curves, and the searches for lower electronic states (216 atoms): 549 s on one H100.", "HISS relaxation of the perfect supercell, and band edges in the primitive cell, in our DFT code (216 atoms): 26 s on one H100.", "r²SCAN in our DFT code: both charges' relaxations, the points of both curves, and the searches for lower electronic states (216 atoms): 2,756 s on 32 vCPUs (AMD EPYC 9755).", "r²SCAN relaxation of the perfect supercell, and band edges in the primitive cell, in our DFT code (216 atoms): 112 s on 32 vCPUs (Intel Xeon)."]}